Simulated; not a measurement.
{"formula": "SrLaTa2O3N3", "space_group": "P1", "property": "orbital make-up of the electronic states", "method": {"name": "r²SCAN, with Löwdin's projections of the states", "program": "our DFT code", "known_error": "In our tests on 61 crystals, our DFT code and VASP agreed within 0.05 eV on a centre and 1 point on a share nine times in ten, but another choice of orbitals often changes a share by 10 to 60% of itself, and typically moves a centre by 0.1 eV, or by 0.3 for an early metal's d and 0.7 for a metal's p."}, "notes": ["Our DFT code projects the states on free atoms' orbitals, made orthogonal by Löwdin's method, and our own script averages over energy, so counts and shares are approximate.", "A shell's centre is the mean energy of the middle 80% of its filled states, over all its element's atoms, and its marks are the means around their 10% and 90% points. Its count includes its share of the bonds, so a formally empty shell has one too.", "What a shell has below the lowest energy that is counted, as in the 2s bands of N, O and F, is left out, so its count can be short.", "Energies are from the valence-band top, and states are counted down to −12 eV. A shell may have gaps between its marks, so its centre is a mean and needn't be a level. Weight in a distant band can pull a mark far out, and the centre too.", "The shares of the highest filled and the lowest empty state are means over any states that are degenerate with them. Those within 0.3 eV can differ, since a flatter band nearby can outweigh that state.", "The rest of the states lies in shells that aren't named, such as most elements' outer s, or in no orbital, as between the atoms. Most metals' empty p shells aren't projected on, so their neighbours' counts and shares take in part of that weight.", "The empty d shell of Sr is projected on for the shares, and not for the counts.", "The d shells of Sr and La are wide enough to take in part of the neighbours' states, so their weight in the filled states can be too high.", "The f shell of La is empty in the free atom, so its count is mixed in from other states, and its weight in the filled states depends much on the projection.", "r²SCAN puts the empty f levels of La too low, so their share of the lowest empty states can be too high.", "These states are calculated without spin–orbit coupling, which would split Ta 5d.", "The remaining notes are on the crystal's structure and ground state.", "The gap in r²SCAN is typically 20 to 30% too narrow, by our tests."], "structure": {"cell": {"a": 5.646, "b": 5.652, "c": 8.292, "alpha": 89.95, "beta": 89.92, "gamma": 89.09}, "sites": [["Sr", "1a", 0, 0, 0], ["Sr", "1a", 0.5019, 0.5237, 0.4972], ["La", "1a", 0.505, 0.4974, 0.9989], ["La", "1a", 1.0023, 0.0331, 0.5009], ["Ta", "1a", 0.0063, 0.5191, 0.755], ["Ta", "1a", 0.4925, 0, 0.7563], ["Ta", "1a", 0.505, 0.0224, 0.2557], ["Ta", "1a", 0.9945, 0.5061, 0.2555], ["O", "1a", 0.1999, 0.2154, 0.7583], ["O", "1a", 0.214, 0.2238, 0.2126], ["O", "1a", 0.2932, 0.7127, 0.2142], ["O", "1a", 0.7055, 0.2941, 0.7195], ["O", "1a", 0.786, 0.8013, 0.7069], ["O", "1a", 0.7949, 0.8043, 0.2647], ["N", "1a", 0.0307, 0.4905, 0.4858], ["N", "1a", 0.2871, 0.7149, 0.7561], ["N", "1a", 0.4413, 0.0126, 0.4845], ["N", "1a", 0.53, 0.0046, 0.9855], ["N", "1a", 0.7158, 0.2934, 0.2516], ["N", "1a", 0.9438, 0.5239, 0.985]], "relaxed_in": "r²SCAN", "starting_structure": "a calculated one from the Materials Project"}, "values": {"filled_shells": {"La 5d": {"electrons_per_atom": 1.2, "centre_eV": -3.38, "lower_mark_eV": -5.4, "upper_mark_eV": -1.3}, "La 4f": {"electrons_per_atom": 0.2, "centre_eV": -2.24, "lower_mark_eV": -4.6, "upper_mark_eV": -0.7}, "Ta 5d": {"electrons_per_atom": 2.5, "centre_eV": -4.12, "lower_mark_eV": -6.0, "upper_mark_eV": -1.7}, "O 2p": {"electrons_per_atom": 5.0, "centre_eV": -4.2, "lower_mark_eV": -6.1, "upper_mark_eV": -1.9}, "N 2p": {"electrons_per_atom": 4.2, "centre_eV": -2.28, "lower_mark_eV": -4.6, "upper_mark_eV": -0.7}}, "shares_within_0.3_eV_of_the_valence_band_top_percent": {"N 2p": 81, "O 2p": 5, "Ta 5d": 3, "La 5d": 3, "Sr 4d": 3, "La 4f": 2, "the rest": 3}, "shares_within_0.3_eV_of_the_conduction_band_bottom_percent": {"Ta 5d": 83, "La 5d": 5, "N 2p": 4, "O 2p": 3, "La 4f": 3, "Sr 4d": 2, "the rest": 1}, "shares_of_the_highest_filled_state_percent": {"N 2p": 81, "Ta 5d": 5, "O 2p": 4, "La 5d": 3, "La 4f": 3, "Sr 4d": 2, "the rest": 2}, "shares_of_the_lowest_empty_state_percent": {"Ta 5d": 83, "N 2p": 6, "La 5d": 6, "Sr 4d": 2, "La 4f": 1, "O 2p": 1, "the rest": 1}}, "ground_state": {"method": "r²SCAN", "program": "our DFT code", "energy_above_hull_meV_per_atom": 44, "magnetic_order": "none"}, "run_times": {"this_property": ["Our DFT code, r²SCAN single point with density of states, 2 runs (20 atoms, 75 k-points, 700-point k-mesh for the density of states): 2.0 to 2.2 min each on 16 vCPUs (AMD EPYC).", "Of these, the runs added for the analysis of the shells (methods run: r²SCAN) used 33 vCPU-minutes.", "Of these, the runs added for the analysis of the band edges (methods run: r²SCAN) used 35 vCPU-minutes.", "A calculation may also rest on runs that weren't added for it."]}}